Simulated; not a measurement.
{"formula": "Ca2Ni4Ge3", "space_group": "Cmce", "property": "electric field gradients and quadrupole couplings", "method": {"name": "r²SCAN", "program": "our DFT code", "known_error": "In our tests on 74 crystals, 83 quadrupole couplings of various elements lay typically 10% from the measured ones, and within 25% four times in five, though small ones can be far off."}, "notes": ["The gradients are for atoms at rest. Vzz is the tensor's principal value of largest size. A coupling is the size of eQVzz/h, for the isotope's tabulated quadrupole moment Q (Stone, IAEA, INDC(NDS)-0833, 2021). A site's number counts its element's sites in the structure's order."], "caution": "Some of these results are doubtful; see the notes after them.", "structure": {"cell": {"a": 5.453, "b": 14.658, "c": 6.949}, "sites": [["Ca", "8f", 0, 0.1018, 0.4079], ["Ni", "8e", 0.25, 0.4254, 0.25], ["Ni", "8f", 0, 0.1752, 0.0039], ["Ge", "4a", 0, 0, 0], ["Ge", "8e", 0.25, 0.2627, 0.25]], "relaxed_in": "r²SCAN", "starting_structure": "a guess, made by putting other elements into a known structure and scaling its cell"}, "values": {"sites": {"Ca": {"Vzz_1e21_V_per_m2": 1.13, "asymmetry": 0.86, "Vzz_axis": "at 74° to its shortest bond (to Ni)", "isotope": "43Ca", "quadrupole_coupling_size_MHz": 1.11, "highest_NQR_line_MHz": 0.22}, "Ni1": {"Vzz_1e21_V_per_m2": 2.76, "asymmetry": 0.48, "isotope": "61Ni", "quadrupole_coupling_size_MHz": 10.8, "highest_NQR_line_MHz": 5.6}, "Ni2": {"Vzz_1e21_V_per_m2": -1.9, "asymmetry": 0.13, "isotope": "61Ni", "quadrupole_coupling_size_MHz": 7.43, "highest_NQR_line_MHz": 3.73}, "Ge1": {"Vzz_1e21_V_per_m2": 4.42, "asymmetry": 0.17, "isotope": "73Ge", "quadrupole_coupling_size_MHz": 21.0, "highest_NQR_line_MHz": 3.49}, "Ge2": {"Vzz_1e21_V_per_m2": 10.7, "asymmetry": 0.49, "isotope": "73Ge", "quadrupole_coupling_size_MHz": 50.7, "highest_NQR_line_MHz": 8.29}}}, "ground_state": {"method": "r²SCAN", "program": "our DFT code", "energy_above_hull_meV_per_atom": 108, "magnetic_order": "none"}, "notes_on_the_results": {"notes": ["The gradient at Ni1 and Ni2 is less sure than the known error says. In our repeats of gradients over 0.3 × 10²¹ V/m² that passed our other checks, our DFT code's and VASP's sizes differed by over a quarter at 17 of 48 sites of Ni and 12 of 44 of Ir, against 4% of all others.", "At Ni1, Ni2, Ge1 and Ge2, a coarser mesh of k-points may change the gradient by up to a quarter, or by 0.04 × 10²¹ V/m² where it is small.", "Where the asymmetry is near 1, Vzz's sign and axis say little."]}, "run_times": {"this_property": ["Our DFT code, r²SCAN single point with electric field gradients, 2 runs (18 atoms): 37 s (320 k-points) and 48 s (756 k-points) on 16 vCPUs (Intel Xeon)."]}}